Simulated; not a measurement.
{"what": "The least recoil energy that knocks F off a surface, as in sputtering and in the ion step of plasma atomic layer etching", "surface": "a rearranged form of bare monoclinic HfO₂(001), then modified (O replaced by 2 F: 9 in the cell, or 8.5 per nm²)", "kick": "It's given to the F atom, along the outward normal.", "series": "Other records change the material, its ending, the modifier, its coverage, the kicked atoms or the angle.", "method": "Born–Oppenheimer molecular dynamics in plane-wave PAW DFT, with r²SCAN in VASP, a cutoff of 400 eV and no dipole correction. It has Γ alone, Gaussian smearing of 0.08 eV, whose free energy it follows, and the PAW files F, Hf_pv and O.", "search": "The kicked atoms are given one common velocity, and the rest start still, at 0 K. Velocity Verlet moves them on VASP's forces, with no thermostat and a time step that keeps each move under about 0.1 Å. As bonds stretch, the electrons are solved again from spin-polarised starts, and a lower state is taken. A trial near the threshold then goes back to about where that state became the lower. The energy that it still gains is added to the outward motion of the kicked atoms and their ligands. A trial ends once the leading atom has turned back, or has come clear, with whatever it carries, by 2.5 Å more than the covalent radii's sum and at least 4 Å, or by 0.8 Å less once it's over the whole slab and pulled by under 0.2 eV/Å. One that does neither in 1.6 ps or 700 steps, or that nears the slab's next image, counts as not leaving. One that is clear counts as leaving if it has energy to spare. That is its kinetic energy along the normal, less the binding that remains and the numerical drift of the total energy, of which a hot molecule, or one with atoms that weren't kicked, is charged only its rise's share. The binding comes from the slab and the fragment calculated apart, each neutral and as it stands. Kicks are tried until one that takes it off and one that doesn't lie within 6%. That assumes that a stronger kick never does less, which can fail where the atom runs into others or can take them with it. Where that seemed likely, a weaker kick was tried too.", "limits": "This is one site and one direction, and counts only the first flight. What leaves is taken to be neutral, and the electrons stay in their lowest state that was found. Their total spin is free to change, which a real flight may be too quick for, and would then cost more. There are no vibrations, which would spread the threshold, and no spin–orbit coupling, which would lower it for a heavy open-shell atom. It isn't the ion energy at which sputtering begins, since an ion passes on only part of its energy, and that has to be turned outwards.", "check_against_measurements": "Three thresholds in r²SCAN were checked against electron-beam damage. A threshold's largest part is the energy to free an atom, which was checked by 24 elements' cohesive energies, without zero-point or spin–orbit terms. In r²SCAN those are a mean of 0.36 eV (6%) off, and the differences between elements 0.51 eV (25%), of which 94% have the right sign. The three thresholds meet the marks that were set beforehand, and those differences miss theirs, of 20%. Neither check has a surface of this sort, so it's unchecked.", "slab": "Hf₃₂F₁₈O₅₅, over 106 Å². The slab was cut from the bulk crystal, with 4 trilayers, of which the lowest is held. Its back is bare and relaxed. All that, and any count in its name, describes the surface as it was first made. A further search with nothing added, on learned potentials and then in DFT, found a rearranged form, which is the start here. Its energy against the first, in eV a cell, is -0.35 in r²SCAN+rVV10, -0.07 in RPBE and -0.15 in rev-vdW-DF2. Back bonds broken: 2 Hf–O. New ones: 2 Hf–O. A real surface needn't have this form. The modified layer is the lowest, in r²SCAN+rVV10 in our DFT code, of those that learned potentials proposed after 14,889 trial structures. A plasma leaves a layer that is less ordered, and often thicker. Its lattice is r²SCAN+rVV10's, from our DFT code. Its free atoms were relaxed in r²SCAN in VASP, to a largest force of 0.04 eV/Å.", "threshold_in_r²SCAN": {"eV": 16.8, "between_eV": [16.0, 16.88], "found": "where the spare energy vanishes, by interpolation", "the_F_leaves_just_above_it_as": "F", "ratio_to_the_frozen_removal_energy": 2.24}, "the_kicked_atoms": {"about": "In r²SCAN, before the kick. Bonds are judged by distance, up to 1.25 times the covalent radii's sum, but none is counted between a compound's cations, and only one for an H on a non-metal. Bader's charges scatter by about 0.1 e between like atoms.", "kicked_mass_Da": 19.0, "depth_of_the_F_under_the_highest_atom_Å": 2.54, "bonds_to_the_rest_Å": {"F–Hf": [2.23, 2.29, 2.3]}, "in_the_way": "Going straight, a kicked F would pass 1.17 Å from F 104. They're 2.80 Å apart at rest, and their covalent radii sum to 1.14.", "Bader_charges_e": {"the_kicked_F": -0.79, "mean_of_the_atoms_that_hold_it": {"Hf": 2.71}}, "the_slab's_gap_on_these_k_points_eV": 4.28}, "frozen_removal_energy": {"about": "The energy to take the kicked atoms far away with every atom frozen, theirs and the slab's, as single points on the r²SCAN structure. The slab and the free atoms are each neutral, and each the lowest that a few starting spins led to. The other methods start from r²SCAN's electronic states, and only rVV10 has long-range dispersion. Nothing relaxes, so it's more than a desorption energy.", "eV": {"r²SCAN": 7.5, "r²SCAN+rVV10": 7.62, "PBEsol": 7.59, "RPBE": 6.71, "HSE06": 7.17}, "the_methods": "agree that it costs energy", "spread_eV": 0.9, "spread_%_of_r²SCAN's": 12.1, "moments_in_r²SCAN_μB": {"free F": 1, "the slab that is left": 1.0}}, "trials_in_r²SCAN": [{"kick_eV": 10.8, "outcome": "the F turned back", "after_fs": 68, "steps_calculated": 44, "highest_rise_Å": 2.5, "drift_of_the_total_energy_%_of_the_kick": 2.1}, {"kick_eV": 13.5, "outcome": "the F turned back", "after_fs": 88, "steps_calculated": 55, "highest_rise_Å": 3.21, "drift_of_the_total_energy_%_of_the_kick": 1.7}, {"kick_eV": 16.0, "outcome": "F comes clear, but would fall back", "after_fs": 113, "steps_calculated": 72, "highest_rise_Å": 5.11, "kinetic_energy_along_the_normal_eV": 0.47, "binding_that_remains_eV": 0.75, "spare_eV": -0.48, "gained_by_changes_of_spin_state_eV": 0.02, "drift_of_the_total_energy_%_of_the_kick": 1.3}, {"kick_eV": 16.88, "outcome": "F leaves", "after_fs": 90, "steps_calculated": 69, "highest_rise_Å": 5.12, "kinetic_energy_along_the_normal_eV": 1.05, "binding_that_remains_eV": 0.82, "spare_eV": 0.03, "gained_by_changes_of_spin_state_eV": 0.03, "drift_of_the_total_energy_%_of_the_kick": 1.2}], "the_slowest_flight_that_left": {"about": "In r²SCAN, after the kick of 16.88 eV. The rise, the kinetic energy and the pull are along the normal, for the centre of mass of the kicked atoms with any ligands that hung on them, less any that have broken away. Their moment is that within the PAW spheres, which hold only part of it.", "columns": ["fs", "rise_Å", "kinetic_energy_eV", "the_cell's_potential_energy_eV", "pull_back_eV_per_Å", "moment_μB"], "rows": [[4.15, 0.54, 16.22, 0.68, 2.36, 0.0], [8.45, 1.08, 14.06, 2.76, 6.2, 0.0], [12.41, 1.52, 10.31, 5.73, 10.36, 0.0], [18.17, 2.02, 5.66, 6.42, 6.46, 0.0], [26.01, 2.55, 3.56, 6.31, 2.62, 0.0], [34.91, 3.04, 2.47, 8.13, 1.91, 0.0], [45.11, 3.51, 1.81, 9.84, 1.13, 0.36], [58.26, 4.03, 1.36, 11.01, 0.62, 0.41], [72.76, 4.54, 1.14, 10.67, 0.23, 0.43], [88.09, 5.05, 1.06, 9.8, 0.1, 0.49]], "hardest_pull_eV_per_Å": 10.49, "at_a_rise_of_Å": 1.61, "as_F_comes_clear": {"angle_from_the_normal_deg": 45, "kinetic_energy_of_its_sideways_motion_eV": 1.04, "kinetic_energy_of_the_slab_eV": 5.31, "largest_move_of_an_atom_of_the_slab_Å": 2.31}}, "least_energy_of_a_particle_that_could_give_the_kick": {"about": "By the kinematics of one elastic head-on collision, from the r²SCAN threshold. They hold only for one direct hit from behind the atom, as by an electron that has crossed a thin foil, and aren't thresholds for a plasma's ions.", "an_ion_eV": {"He": 29.3, "Ne": 16.8, "Ar": 19.3, "Kr": 27.9, "Xe": 38.1}, "an_electron_keV": 129.0}, "tests_of_the_method": {"The frozen removal energy in r²SCAN on a shifted 2×2 mesh": {"eV": 7.52, "difference_eV": 0.02, "difference_%": 0.2}, "The frozen removal energy in r²SCAN with harder or semicore PAW files at 600 eV": {"eV": 7.45, "difference_eV": -0.05, "difference_%": -0.7}}, "structure": {"about": "In Å, with atoms counted from 0.", "cell": [[10.179, 0.0, 0.0], [0.0, 10.368, 0.0], [0.0, 0.0, 25.0]], "symbols": ["O", "O", "O", "O", "O", "O", "O", "O", "Hf", "Hf", "Hf", "Hf", "Hf", "Hf", "Hf", "Hf", "O", "O", "O", "O", "O", "O", "O", "O", "O", "O", "O", "O", "O", "O", "O", "O", "Hf", "Hf", "Hf", "Hf", "Hf", "Hf", "Hf", "Hf", "O", "O", "O", "O", "O", "O", "O", "O", "O", "O", "O", "O", "O", "O", "O", "O", "Hf", "Hf", "Hf", "Hf", "Hf", "Hf", "Hf", "Hf", "O", "O", "O", "O", "O", "O", "O", "O", "O", "O", "O", "O", "O", "O", "O", "Hf", "Hf", "Hf", "Hf", "Hf", "Hf", "Hf", "Hf", "F", "F", "F", "F", "F", "F", "F", "F", "F", "F", "F", "F", "F", "F", "F", "F", "F", "F"], "positions": [[4.043, 3.686, 2.0], [4.043, 8.87, 2.0], [9.132, 3.686, 2.0], [9.132, 8.87, 2.0], [1.29, 1.035, 2.263], [1.29, 6.219, 2.263], [6.38, 1.035, 2.263], [6.38, 6.219, 2.263], [2.806, 4.949, 2.895], [2.806, 10.134, 2.895], [7.896, 4.949, 2.895], [7.896, 10.134, 2.895], [0.106, 2.399, 3.099], [0.106, 7.583, 3.099], [5.196, 2.399, 3.099], [5.196, 7.583, 3.099], [1.55, 3.67, 3.667], [1.55, 8.854, 3.667], [6.64, 3.67, 3.667], [6.64, 8.854, 3.667], [3.633, 1.3, 3.998], [3.633, 6.484, 3.998], [8.723, 1.3, 3.998], [8.723, 6.484, 3.998], [3.927, 3.971, 4.555], [3.93, 9.165, 4.575], [9.016, 3.98, 4.572], [9.018, 9.16, 4.571], [0.848, 1.617, 5.008], [0.857, 6.807, 5.013], [5.946, 1.624, 5.027], [5.945, 6.815, 5.023], [2.468, 2.809, 5.427], [2.477, 8.0, 5.452], [7.582, 2.8, 5.455], [7.568, 8.011, 5.462], [4.764, 0.213, 5.825], [4.764, 5.39, 5.803], [9.839, 0.21, 5.837], [9.837, 5.411, 5.825], [1.252, 4.204, 6.252], [1.275, 9.393, 6.261], [6.356, 4.176, 6.259], [6.38, 9.431, 6.254], [3.201, 1.299, 6.701], [3.178, 6.468, 6.741], [8.261, 1.286, 6.777], [8.246, 6.473, 6.759], [3.592, 3.823, 7.081], [3.616, 8.995, 7.131], [8.707, 3.814, 7.129], [8.703, 9.012, 7.125], [0.436, 0.941, 7.68], [0.411, 6.14, 7.69], [5.473, 0.912, 7.783], [5.474, 6.028, 7.677], [2.062, 4.966, 8.056], [2.123, 10.155, 8.067], [7.189, 4.961, 8.059], [7.147, 10.118, 8.116], [4.262, 2.426, 8.393], [4.299, 7.488, 8.436], [9.418, 2.351, 8.47], [9.375, 7.575, 8.489], [0.873, 3.527, 8.857], [0.886, 8.748, 8.871], [5.97, 3.498, 8.885], [6.035, 8.492, 8.69], [2.715, 1.398, 9.243], [2.69, 6.496, 9.408], [7.834, 1.34, 9.448], [7.83, 6.483, 9.427], [3.237, 3.958, 9.651], [3.274, 9.13, 9.751], [8.323, 3.967, 9.694], [8.313, 9.12, 9.681], [5.079, 6.708, 10.277], [0.036, 1.572, 10.346], [0.015, 6.822, 10.329], [1.748, 2.699, 10.58], [1.689, 7.983, 10.608], [6.87, 2.867, 10.621], [6.687, 7.993, 10.617], [4.149, -0.127, 11.475], [3.863, 5.393, 11.212], [8.932, 0.23, 11.219], [9.014, 5.463, 11.219], [7.33, 1.376, 11.911], [7.878, 3.88, 12.093], [2.763, 3.746, 12.053], [2.227, 6.452, 11.874], [0.308, 9.267, 11.409], [9.577, 0.74, 12.919], [5.17, 8.542, 12.008], [10.556, 4.102, 11.322], [4.916, 1.796, 10.502], [7.357, 6.511, 11.87], [5.957, -0.291, 10.452], [9.634, 5.948, 12.928], [7.758, -1.296, 12.075], [5.46, 4.1, 11.402], [2.533, 1.147, 11.736], [2.694, -1.379, 12.188], [4.469, 5.841, 12.935], [4.84, 0.628, 13.043]], "held_atoms": [0, 1, 2, 3, 4, 5, 6, 7, 8, 9, 10, 11, 12, 13, 14, 15, 16, 17, 18, 19, 20, 21, 22, 23], "kicked_atoms": [95], "direction_of_the_kick": [0, 0, 1], "moves_of_over_0.2_Å_by_the_end_of_the_trial_at_16.88_eV": {"O 67": [-0.15, 0.26, 0.2], "Hf 83": [-0.1, -0.17, 0.65], "F 91": [-0.19, -0.07, -0.09], "F 93": [0.09, 0.14, -0.62], "F 95": [0.63, 2.82, 5.12], "F 97": [-0.74, 1.36, 0.3], "F 101": [0.13, 0.11, 0.31], "F 102": [-0.61, 0.16, -0.06], "F 104": [-0.86, -2.11, 0.4]}}, "run_times": ["r²SCAN relaxation in VASP (105 atoms): 704 s on 32 vCPUs (AMD EPYC).", "single point in VASP (r²SCAN), 8 runs (104 to 105 atoms): 120 to 1,144 s each on 32 vCPUs (AMD EPYC, Intel Xeon).", "single points of a free atom or molecule in VASP, in several spin states (r²SCAN), 2 runs (1 atoms): 45 to 84 s each on 16 vCPUs (AMD EPYC).", "a leg of a r²SCAN trajectory in VASP, 9 runs (105 atoms): 1,063 to 4,839 s each on 32 vCPUs (AMD EPYC, Intel Xeon).", "single points in VASP (r²SCAN, r²SCAN+rVV10, PBEsol, RPBE), 2 runs (104 to 105 atoms): 169 to 260 s each on 32 vCPUs (AMD EPYC).", "single points of a free atom or molecule in VASP, in several spin states (r²SCAN, r²SCAN+rVV10, PBEsol, RPBE) (1 atoms): 59 s on 16 vCPUs (AMD EPYC).", "r²SCAN single point in VASP, with Bader's charges by critic2 (105 atoms): 131 s on 32 vCPUs (AMD EPYC).", "single points in VASP (r²SCAN, HSE06), 2 runs (104 to 105 atoms): 908 to 1,240 s each on 32 vCPUs (AMD EPYC).", "single points of a free atom or molecule in VASP, in several spin states (r²SCAN, HSE06) (1 atoms): 47 s on 16 vCPUs (AMD EPYC)."]}